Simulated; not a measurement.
{"formula": "TiF4", "space_group": "C2/c", "property": "phonon spectrum", "method": {"name": "harmonic phonons by finite displacements in r²SCAN+rVV10", "program": "The DFT code for the forces and phonopy 4.13 for the interpolation, with our own scripts for the force constants and sums", "known_error": "In our tests of r²SCAN on insulators without moments, the highest optical frequency at Γ, without any longitudinal shift, was typically 1.3% from the measured one (91 crystals) and the entropy at 298 K 1.2% (62), with nine in ten within about 6 and 4%, but one soft polar mode was 30% too low."}, "notes": ["The force constants are from frozen waves at 9 distinct wavevectors, on a superlattice that is at least 11 Å across.", "The LO–TO splitting is from Born charges and ε∞ found by perturbation theory with r²SCAN.", "The optical frequencies at Γ are without the shift of the longitudinal modes.", "The sums over the modes are given whether or not the crystal survives to each temperature, and leave out anharmonicity and thermal expansion.", "An instability between the calculated wavevectors could be missed, as could a weak one to a uniform strain.", "The Debye temperature is that of a Debye spectrum with the same mean frequency, and can lie far from the usual one, which rests on the sound waves.", "The dispersion's lines are in the reciprocal axes of the conventional cell, and run from Γ up to the wave that doubles the primitive cell. A point with * is interpolated, which is least sure for the lowest branches, and can make a real mode imaginary. At ζ = 0 the longitudinal modes have their shift for that direction.", "Wavevectors q are in the reciprocal axes of the conventional cell. After ≡ comes the shortest equivalent one.", "The remaining notes are on the crystal's structure and ground state.", "The gap of a halide in r²SCAN+rVV10 is typically 25 to 35% too narrow, by our tests."], "caution": "Some of these results are doubtful; see the notes after them.", "structure": {"cell": {"a": 5.564, "b": 11.514, "c": 4.853, "beta": 124.2}, "sites": [["Ti", "4e", 0, 0.0907, 0.25], ["F", "8f", 0.2163, 0.0499, 0.7059], ["F", "8f", 0.252, 0.1843, 0.265]], "relaxed_in": "r²SCAN+rVV10", "starting_structure": "a calculated one from the Alexandria database"}, "values": {"has_imaginary_modes": false, "highest_frequency_cm-1": 851, "optical_frequencies_at_gamma_cm-1": [87, 90, 122, 128, 134, 157, 170, 193, 198, 212, 232, 233, 267, 286, 289, 297, 358, 362, 385, 530, 531, 538, 570, 735, 758, 759, 790], "highest_longitudinal_frequency_at_gamma_cm-1": 851, "frequencies_at_zone_boundary_cm-1": {"q = (1, 0, 0) ≡ (0, 1, 0)": [35, 38, 55, 61, 104, 126, 133, 136, 150, 171, 175, 189, 216, 230, 250, 269, 282, 296, 299, 363, 378, 385, 526, 532, 566, 586, 762, 767, 795, 806], "q = (1/2, 1/2, 0)": [38, 54, 78, 83, 115, 117, 133, 147, 148, 172, 185, 199, 224, 227, 236, 252, 288, 295, 301, 356, 365, 381, 522, 552, 559, 572, 737, 774, 784, 818], "q = (1/2, 1/2, 1/2)": [50, 79, 83, 100, 124, 129, 143, 144, 152, 174, 192, 197, 214, 215, 246, 253, 268, 278, 341, 354, 383, 388, 531, 547, 569, 578, 749, 758, 780, 819], "q = (1, 0, 1/2) ≡ (0, 1, 1/2)": [56, 56, 81, 81, 114, 114, 144, 144, 165, 165, 197, 197, 211, 211, 250, 250, 266, 266, 352, 352, 384, 384, 547, 547, 580, 580, 763, 763, 779, 779], "q = (0, 0, 1/2)": [75, 75, 85, 85, 123, 123, 145, 145, 151, 151, 191, 191, 217, 217, 247, 247, 282, 282, 341, 341, 381, 381, 542, 542, 604, 604, 755, 755, 771, 771]}, "dispersion_cm-1": {"(ζ, 0, 0)": {"ζ = 0": [0, 0, 0, 87, 90, 122, 128, 134, 162, 170, 193, 198, 221, 232, 233, 267, 289, 295, 297, 358, 362, 385, 531, 538, 548, 570, 735, 758, 790, 836], "ζ = 1/2*": [45, 48, 76, 83, 115, 119, 134, 136, 158, 169, 189, 194, 227, 230, 231, 254, 287, 295, 301, 355, 365, 381, 522, 550, 558, 575, 737, 774, 785, 817], "ζ = 1": [35, 38, 55, 61, 104, 126, 133, 136, 150, 171, 175, 189, 216, 230, 250, 269, 282, 296, 299, 363, 378, 385, 526, 532, 566, 586, 762, 767, 795, 806]}, "(0, ζ, 0)": {"ζ = 0": [0, 0, 0, 87, 89, 122, 128, 138, 157, 170, 193, 198, 212, 233, 245, 267, 286, 289, 298, 362, 382, 385, 530, 531, 570, 587, 758, 759, 790, 809], "ζ = 1/2*": [18, 29, 42, 69, 97, 120, 132, 142, 150, 173, 186, 189, 215, 232, 249, 267, 283, 293, 299, 363, 380, 385, 528, 531, 568, 586, 760, 763, 792, 808], "ζ = 1": [35, 38, 55, 61, 104, 126, 133, 136, 150, 171, 175, 189, 216, 230, 250, 269, 282, 296, 299, 363, 378, 385, 526, 532, 566, 586, 762, 767, 795, 806]}, "(0, 0, ζ)": {"ζ = 0": [0, 0, 0, 87, 96, 122, 128, 134, 168, 170, 193, 198, 232, 233, 248, 267, 289, 292, 297, 358, 362, 385, 531, 538, 570, 677, 735, 758, 762, 790], "ζ = 1/4": [41, 50, 67, 88, 107, 127, 135, 138, 168, 171, 176, 188, 210, 240, 253, 269, 277, 284, 306, 358, 375, 384, 533, 544, 569, 657, 742, 761, 762, 783], "ζ = 1/2": [75, 75, 85, 85, 123, 123, 145, 145, 151, 151, 191, 191, 217, 217, 247, 247, 282, 282, 341, 341, 381, 381, 542, 542, 604, 604, 755, 755, 771, 771]}}, "density_of_states": {"bin_width_cm-1": 50, "percent_of_modes": [3, 10, 14, 13, 9, 11, 4, 9, 0, 0, 5, 7, 1, 0, 2, 9, 2, 0]}, "mean_frequency_cm-1": 325, "mean_frequency_by_element_cm-1": {"Ti": 352, "F": 319}, "debye_temperature_of_the_mean_frequency_K": 624, "widest_gap_cm-1": 123, "branch_groups": [{"branches": 22, "range_cm-1": [0, 396], "kinetic_energy_percent": {"F": 82, "Ti": 18}}, {"branches": 4, "range_cm-1": [519, 679], "kinetic_energy_percent": {"F": 78, "Ti": 22}}, {"branches": 4, "range_cm-1": [735, 851], "kinetic_energy_percent": {"F": 69, "Ti": 31}}], "zero_point_energy_meV_per_atom": 60.5, "vibrational_free_energy_meV_per_atom": {"50 K": 60, "100 K": 58, "200 K": 45, "298 K": 24, "600 K": -76, "1000 K": -265}, "vibrational_entropy_J_per_K_mol_atoms": {"50 K": 2.5, "100 K": 7.4, "200 K": 16.6, "298 K": 23.8, "600 K": 39.0, "1000 K": 51.2}, "isochoric_heat_capacity_J_per_K_mol_atoms": {"50 K": 4.5, "100 K": 10.1, "200 K": 16.5, "298 K": 19.7, "600 K": 23.2, "1000 K": 24.3}, "isochoric_specific_heat_at_298_K_J_per_g_K": 0.795, "mean_on_site_force_constant_N_per_m": {"Ti": 555, "F": 167}, "rms_displacement_along_one_axis_at_298_K_Å": {"Ti": 0.129, "F": 0.152}, "rms_displacement_along_one_axis_at_0_K_Å": {"Ti": 0.049, "F": 0.07}, "rms_displacement_by_axis_at_298_K_Å": {"Ti": {"a": 0.127, "b": 0.136, "c": 0.106}, "F": {"a": 0.143, "b": 0.161, "c": 0.141}}}, "measured": ["Measured on TiF4 (Pnma): heat capacity 114.3 J/(mol K) (298.15 K).", "Measured on TiF4 (Pnma): heat capacity 114.27 J/(mol K) (298 K).", "Measured on TiF4 (amorphous): heat capacity 114.27 J/(mol K), or 22.854 J/(K·mol of atoms) (298 K).", "Measured on TiF4 (Pnma): standard entropy 134 J/(mol K) (298.15 K).", "Measured on TiF4 (Pnma): standard entropy 133.96 J/(mol K) (298 K).", "Measured on TiF4 (amorphous): standard entropy 134 J/(mol K)."], "ground_state": {"method": "r²SCAN+rVV10", "program": "dft", "energy_above_hull_meV_per_atom": 30, "magnetic_order": "none"}, "notes_on_the_results": {"notes": ["The zone's boundary is listed only where a wave doubles the cell. The softest mode there has 60% of its kinetic energy on F and 40% on Ti, and moves the atoms mostly along a. F moves furthest.", "The displacements are rough, since they rest on long waves that slide layers, chains or molecules past one another.", "The remaining notes are on the crystal's structure and ground state.", "The crystal lies 30 meV per atom above another structure of this formula, one from our own calculations in space group P-42_1m.", "Another structure of this formula, one from the Materials Project in space group Pnma, lies 21 meV per atom below the crystal."]}, "run_times": {"this_property": ["r²SCAN+rVV10 single point, 17 runs (10 atoms, 96 k-points): 10 to 24 s each on 4 vCPUs (Intel Xeon), summing to 5.1 min.", "r²SCAN+rVV10 single point, 87 runs: from 4 s (20 atoms, 48 k-points) to 40 s (40 atoms, 24 k-points) on 16 vCPUs, summing to 20 min.", "r²SCAN DFPT permittivity and Born charges with their ground state (10 atoms, 75 k-points, further k-points of its own for the field's response): 5 s on 16 vCPUs (Intel Xeon).", "phonopy, phonon spectrum and thermal properties from given force constants (10 atoms): 3 s on 4 vCPUs (AMD EPYC).", "phonopy, phonon density of states from given force constants (10 atoms): 2 s on 4 vCPUs (AMD EPYC).", "phonopy, phonon dispersion from given force constants (10 atoms): 1 s on 4 vCPUs (AMD EPYC).", "Together these used 5.7 vCPU-hours."]}}